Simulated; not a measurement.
{"what": "the Si 2p and N 1s XPS lines at a defect", "defect": "a dangling bond on Si, backed by two N and one O", "place": "0.7 Å into the amorphous Si₃N₄ from interface 2, Si₃N₄ under SiO₂", "stack": "SiO₂ on Si₃N₄", "series": ["XPS lines: the dangling bonds of one stack, in a stack of SiO₂ on Si₃N₄"], "model": "The clean cell has 264 atoms and is 11.3 × 11.3 Å in the plane. It repeats 14 Å of amorphous Si₃N₄ and 12 Å of amorphous SiO₂, with no vacuum. The two glasses are one small, fully bonded network, of about 2.8 g/cm³ in the nitride and 2.3 in the oxide. 7% of the nitride's atoms are H, which its band edges and permittivity leave out. The cell is one of 48 networks that were annealed by switching bonds under a model of springs, with 11 H atoms on chosen sorts of site. The learned potential PET-MAD relaxed the lowest, and r²SCAN chose among eight for a low energy, a clean gap and a usual density. The cell was aged until 47 anneals and pushes with PET-MAD proposed nothing that r²SCAN put 0.01 eV lower. r²SCAN then relaxed its atoms and its period. A real interface has many local structures, and this is only one.", "method": "XPS binding energies by ΔSCF in VASP 6.6.1, with plane waves to 420 eV and PAW potentials, in the screened hybrid HSE06, the meta-GGA r²SCAN and the GGA PBEsol, each self-consistent. A binding energy is the total energy with one core electron taken from one atom, less the ground state's, with the atoms held. The valence electrons relax about the hole. The hole is spherical and has no spin, and the other core electrons are frozen, so there are no multiplets, spin–orbit splittings, satellites or widths. The structures were relaxed beforehand in our DFT code's HSE06. The runs have the one k-point (¼, ¼, ¼). The electron leaves the cell, and the hole's periodic images are removed by this study's own solution of Komsa and Pasquarello's model, with the layers' calculated optical permittivities. That leaves a lone hole at its nearest interface, with the thick layer on each side going on for ever, and with any layer of under 8.5 Å between them as it is. No layer has free carriers. The defect has the lowest form that a search found near its site, from starts that were built by rule or proposed by learned potentials. It's named as it was built, and its bonds show what it became. Only a few of the added and near atoms have a hole. Most near ones were picked for a bond to an added atom or for the largest change of their potential in our DFT code, so they aren't typical. Each charge has the spin that a search for lower electronic states found in our DFT code, and keeps it with the hole. Of the charges that stayed at the defect, those given are up to three that HSE06 has lowest as the Fermi level crosses the gap of amorphous Si₃N₄, with the one at its top, and the neutral one of a bare O vacancy. None under −4 was tried, and those over +4 only for some impurities and added protons. The defect's own images are removed by that model too, with static permittivities, and its cell is lined up with the clean stack at the far atoms. The PAW files are H, N, O and Si_GW. VASP's warning from BRMIX comes once, as a charged cell's run starts from neutral atoms' densities, and is harmless there. Where mixing didn't settle, a run went on by direct minimisation, and any error from FEXCP is that first try's.", "known_errors": "Against measurements, this study's HSE06 values (r²SCAN's at metals) were off on average by 0.32 eV (28.4%) in 55 shifts of atoms at interfaces or defects (with the right sign in 50 of the 51 of 0.3 eV or more), 0.33 eV (12.1%) in 16 shifts between layers (with the right sign in 16 of the 16 of 0.3 eV or more) and 0.42 eV (42% of a typical shift of 1 eV) in 38 lines counted from another element's or from a metal's Fermi level. Our marks are 25% with nine right signs in ten for each of the first two groups, and 0.5 eV for the third. By those, the first misses. Without GeO₂'s values, whose miss led us to change Ge's PAW file, the first group was 0.29 eV (26.6%) off, and the first misses. 49 more measured values have no calculated one. A measured peak's assignment to a bonding is itself often inferred, and some were measured on another shell, as Ga's and Ge's 3d. Of the shifts in the first two groups, Si's 36 were 0.20 eV (10.8%) off. As a test of the frozen core, HSE06's shifts between gas molecules were set against all-electron ΔSCF in PySCF: Si 2p was, on average over 5 shifts, 0.26 eV (12%) too large; N 1s was, on average over 5 shifts, 0.07 eV (2%) off. In r²SCAN, a cell of twice the area moved six shifts in three clean stacks by up to 0.04 eV (4% of a shift of 1 eV), and a 4 × 4 mesh of k-points by up to 0.01. A shift between two layers includes this model's interface dipole. Its error can only be judged from the band offsets, which have the functional's own error too. In our DFT code's HSE06 its barrier for holes from amorphous Si₃N₄ into amorphous SiO₂, as a mean over its interfaces, is 0.28 eV (11%) under one laboratory's measurement. Over this study's defects the size checks average 0.02, 0.03 and 0.07 eV at charges 0, ±1 and ±2 (about 9, 3 and 6% of the initial-state changes), though far-reaching forms have none. At ±3 and ±4, where few have one, the correction for the defect's images averages 0.4 eV (25%). No higher charge has one, so those are the least sure. ", "notes": ["An unpaired electron splits the lines of the atoms that it lies on, and the values are of the mean.", "No value is given where it wasn't run, as r²SCAN's hole had drawn electrons into an empty level. That is so in HSE06 for Si92 in charge 0.", "No value is given where the hole pulls an empty level under the filled ones, and draws electrons into it, which sudden photoemission need not do. That is so in r²SCAN and PBEsol for Si92 in charge 0."], "conventions": "A shift is positive where the binding energy is higher, and counts from a layer's mean line in the clean stack: Si 2p and N 1s from that of the amorphous Si₃N₄. A mean line is that of the layer's regular inner atoms, with their mean initial state and the mean screening of up to three of them. A shift's initial-state part is that of the core's Kohn–Sham level in the ground state, and its final-state part is the rest, which comes from how the hole is screened. Each binding energy is calculated as a difference from the same line in a gas, and put on an absolute scale by the measured Si 2p at 107.3 eV in SiH₄ (as given in Ozaki, arXiv:1607.05544, 2016) and N 1s at 405.56 eV in NH₃ (as given in Huang, J. Chem. Theory Comput., 20, 7990, 2024). A shift uses no measured value. The valence edge of amorphous Si₃N₄ is its bulk's, at the layer's middle in the clean stack, in each functional's own bands, and a crystal's includes spin–orbit coupling. Its distance from this cell's last filled level is our DFT code's, with r²SCAN's for PBEsol. A measurement from the Fermi level is higher by that level's height over the edge. An IAO charge is an atom's charge in our DFT code's intrinsic atomic orbitals, in HSE06, without the hole. Atoms keep their numbers in the clean stack. A depth counts from the plane that divides two layers, which an interface's own atoms can lie on either side of. Both interfaces are Si₃N₄ under SiO₂. Added atoms follow the last. A change is an atom's binding energy with the defect, less its own in the clean stack. Places in Å count from the defect's centre, with z across the layers. A size check is what a cell of twice the area, relaxed again, would add to a line's initial-state part, going by the potential at that atom in our DFT code's HSE06. The values don't include it.", "mean_lines_of_the_clean_stack": [{"line": "Si 2p", "layer": "amorphous Si₃N₄", "inner_atoms": 32, "of_which_a_hole_counts_in_the_mean": 3, "shift_eV": "the zero", "Si 2p binding energy from the valence edge of amorphous Si₃N₄, eV": {"HSE06": 100.42, "r²SCAN": 100.98, "PBEsol": 101.09}, "standard_deviation_of_their_initial_state_shifts_in_PBEsol_eV": 0.3, "slope_of_the_layer's_initial_state_shifts_along_z_in_PBEsol_eV_per_nm": 0.0, "part of the line that is screening by the other layers, in the continuum model, eV": 0.04}, {"line": "N 1s", "layer": "amorphous Si₃N₄", "inner_atoms": 42, "of_which_a_hole_counts_in_the_mean": 3, "shift_eV": "the zero", "N 1s binding energy from the valence edge of amorphous Si₃N₄, eV": {"HSE06": 395.91, "r²SCAN": 396.47, "PBEsol": 396.85}, "standard_deviation_of_their_initial_state_shifts_in_PBEsol_eV": 0.38, "slope_of_the_layer's_initial_state_shifts_along_z_in_PBEsol_eV_per_nm": 0.0, "part of the line that is screening by the other layers, in the continuum model, eV": 0.05}, {"line": "Si 2p", "layer": "amorphous SiO₂", "inner_atoms": 17, "of_which_a_hole_counts_in_the_mean": 3, "shift_eV": {"HSE06": 1.57, "r²SCAN": 1.61, "PBEsol": 1.51}, "Si 2p binding energy from the valence edge of amorphous Si₃N₄, eV": {"HSE06": 101.99, "r²SCAN": 102.59, "PBEsol": 102.6}, "standard_deviation_of_their_initial_state_shifts_in_PBEsol_eV": 0.21, "slope_of_the_layer's_initial_state_shifts_along_z_in_PBEsol_eV_per_nm": 0.02, "part of the line that is screening by the other layers, in the continuum model, eV": -0.1}], "the_same_atoms_in_the_clean_stack": [{"atom": "Si92", "place": "0.7 Å into the amorphous Si₃N₄ from interface 2", "bonds_angstrom": {"H93": 1.46, "O260": 1.627, "N37": 1.687, "N3": 1.823}, "iao_charge": 1.37, "Si 2p shift, eV": {"HSE06": 0.01, "r²SCAN": 0.04, "PBEsol": 0.03}, "parts_of_PBEsol's_shift_eV": {"initial_state": -0.3, "final_state": 0.33}}, {"atom": "N38", "place": "3.7 Å into the amorphous Si₃N₄ from interface 2", "bonds_angstrom": {"Si158": 1.7, "Si117": 1.73, "Si152": 1.787}, "bond_angles_degrees": [107, 110, 129], "iao_charge": -1.09, "N 1s shift, eV": {"HSE06": 0.31, "r²SCAN": 0.3, "PBEsol": 0.32}, "parts_of_PBEsol's_shift_eV": {"initial_state": 0.24, "final_state": 0.08}}, {"atom": "N3", "place": "1.8 Å into the amorphous Si₃N₄ from interface 2", "bonds_angstrom": {"Si172": 1.675, "Si97": 1.713, "Si92": 1.823}, "bond_angles_degrees": [87, 109, 164], "iao_charge": -1.11, "N 1s shift, eV": {"HSE06": 0.17, "r²SCAN": 0.19, "PBEsol": 0.17}, "parts_of_PBEsol's_shift_eV": {"initial_state": 0.01, "final_state": 0.16}}], "with_the_defect": [{"charge": "+1", "net_spin_moment_mu_B": 0, "Fermi levels at which our DFT code's HSE06 has it lowest of the charges that stayed at the defect, in eV over the valence edge of amorphous Si₃N₄ where that layer comes nearest, in a gap of 4.44 eV": [0.0, 2.03], "place": "1.9 Å into the amorphous Si₃N₄ from interface 2", "new_bonds_angstrom": {"N38–Si92": 1.93}, "atoms_with_a_hole": [{"atom": "Si92", "which": "0.0 Å from the defect's centre", "place": "1.9 Å into the amorphous Si₃N₄ from interface 2", "bonds_angstrom": {"O260": 1.589, "N37": 1.669, "N3": 1.764, "N38": 1.929}, "iao_charge": 1.56, "Si 2p shift, eV": {"HSE06": 1.5, "r²SCAN": 1.47, "PBEsol": 1.38}, "parts_of_PBEsol's_shift_eV": {"initial_state": 1.26, "final_state": 0.12}, "change_eV": {"HSE06": 1.49, "r²SCAN": 1.43, "PBEsol": 1.36}, "parts_of_PBEsol's_change_eV": {"initial_state": 1.57, "final_state": -0.21}, "size_check_eV": 0.02}, {"atom": "N38", "which": "1.9 Å from the defect's centre", "place": "3.5 Å into the amorphous Si₃N₄ from interface 2", "bonds_angstrom": {"Si158": 1.762, "Si117": 1.835, "Si92": 1.929, "Si152": 1.977}, "iao_charge": -1.01, "N 1s shift, eV": {"HSE06": 2.16, "r²SCAN": 2.1, "PBEsol": 2.0}, "parts_of_PBEsol's_shift_eV": {"initial_state": 2.27, "final_state": -0.27}, "change_eV": {"HSE06": 1.85, "r²SCAN": 1.8, "PBEsol": 1.69}, "parts_of_PBEsol's_change_eV": {"initial_state": 2.03, "final_state": -0.34}, "size_check_eV": 0.01}, {"atom": "N3", "which": "1.8 Å from the defect's centre", "place": "2.2 Å into the amorphous Si₃N₄ from interface 2", "bonds_angstrom": {"Si172": 1.713, "Si97": 1.744, "Si92": 1.764}, "bond_angles_degrees": [85, 112, 157], "iao_charge": -1.1, "N 1s shift, eV": {"HSE06": 1.37, "r²SCAN": 1.36, "PBEsol": 1.31}, "parts_of_PBEsol's_shift_eV": {"initial_state": 1.19, "final_state": 0.12}, "change_eV": {"HSE06": 1.21, "r²SCAN": 1.17, "PBEsol": 1.13}, "parts_of_PBEsol's_change_eV": {"initial_state": 1.18, "final_state": -0.05}, "size_check_eV": -0.01}], "near_atoms_angstrom": {"Si92": [0.0, 0.0, 0.0], "O260": [1.32, 0.39, -0.8], "N37": [-1.51, 0.49, -0.51], "N3": [-0.53, -1.65, 0.3], "N38": [-0.22, 1.04, 1.61], "Si172": [-2.11, -1.0, 0.15], "H77": [-0.08, -1.35, 2.08], "Si117": [-1.93, 1.33, 1.01], "N71": [2.1, -1.73, 0.4], "Si101": [2.64, -0.63, -0.78], "Si158": [1.27, 1.99, 1.57], "Si97": [0.75, -2.81, 0.06], "N76": [0.7, -1.35, 2.73], "N66": [2.4, 0.75, 1.89], "Si98": [2.22, -0.98, 2.05], "N56": [-2.83, -0.07, 1.53], "N57": [1.42, 2.89, 0.12]}, "PBEsol's initial-state changes of the near atoms' lines, with no hole, eV": {"Si92 2p": 1.57, "O260 1s": 1.0, "N37 1s": 0.65, "N3 1s": 1.18, "N38 1s": 2.03, "Si172 2p": 0.79, "Si117 2p": 1.02, "N71 1s": 0.86, "Si101 2p": 0.67, "Si158 2p": 0.85, "Si97 2p": 0.8, "N76 1s": 0.58, "N66 1s": 0.65, "Si98 2p": 0.61, "N56 1s": 0.61, "N57 1s": 0.49}}, {"charge": "0", "net_spin_moment_mu_B": 1, "hirshfeld_spins_in_dft's_HSE06": {"Si92": 0.62}, "Fermi levels at which our DFT code's HSE06 has it lowest of the charges that stayed at the defect, in eV over the valence edge of amorphous Si₃N₄ where that layer comes nearest, in a gap of 4.44 eV": [2.04, 2.36], "place": "0.7 Å into the amorphous Si₃N₄ from interface 2", "atoms_with_a_hole": [{"atom": "Si92", "which": "0.0 Å from the defect's centre", "place": "0.7 Å into the amorphous Si₃N₄ from interface 2", "bonds_angstrom": {"O260": 1.639, "N37": 1.697, "N3": 1.844}, "bond_angles_degrees": [89, 114, 115], "iao_charge": 1.2, "size_check_eV": 0.0}, {"atom": "N38", "which": "3.4 Å from the defect's centre", "place": "3.7 Å into the amorphous Si₃N₄ from interface 2", "bonds_angstrom": {"Si158": 1.7, "Si117": 1.729, "Si152": 1.787}, "bond_angles_degrees": [107, 110, 129], "iao_charge": -1.09, "N 1s shift, eV": {"HSE06": 0.31, "r²SCAN": 0.3, "PBEsol": 0.32}, "parts_of_PBEsol's_shift_eV": {"initial_state": 0.25, "final_state": 0.07}, "change_eV": {"HSE06": 0.0, "r²SCAN": 0.0, "PBEsol": 0.0}, "parts_of_PBEsol's_change_eV": {"initial_state": 0.01, "final_state": -0.01}, "size_check_eV": 0.0}, {"atom": "N3", "which": "1.8 Å from the defect's centre", "place": "1.8 Å into the amorphous Si₃N₄ from interface 2", "bonds_angstrom": {"Si172": 1.674, "Si97": 1.713, "Si92": 1.844}, "bond_angles_degrees": [87, 109, 164], "iao_charge": -1.1, "N 1s shift, eV": {"HSE06": 0.12, "r²SCAN": 0.13, "PBEsol": 0.13}, "parts_of_PBEsol's_shift_eV": {"initial_state": 0.1, "final_state": 0.03}, "change_eV": {"HSE06": -0.04, "r²SCAN": -0.05, "PBEsol": -0.04}, "parts_of_PBEsol's_change_eV": {"initial_state": 0.09, "final_state": -0.13}, "size_check_eV": 0.0}], "near_atoms_angstrom": {"Si92": [0.0, 0.0, 0.0], "O260": [1.45, 0.71, 0.3], "N37": [-1.35, 0.83, 0.62], "N3": [-0.39, -1.41, 1.13], "Si172": [-1.88, -0.68, 1.38], "Si101": [2.81, -0.24, 0.4], "Si97": [0.97, -2.45, 1.19], "N71": [2.32, -1.39, 1.54], "O215": [-0.37, 1.98, -2.38], "Si117": [-1.62, 1.62, 2.13], "O258": [0.85, -3.0, -0.37], "O263": [3.12, -0.44, -1.16], "N38": [-0.17, 1.57, 3.07], "H77": [0.07, -0.4, 3.43], "O203": [1.58, 0.34, -3.05], "O250": [-0.65, 3.62, -0.31], "Si130": [-1.36, 3.02, -1.64]}, "PBEsol's initial-state changes of the near atoms' lines, with no hole, eV": {"Si92 2p": 0.22, "O260 1s": 0.07, "N37 1s": 0.08, "N3 1s": 0.09, "Si172 2p": 0.01, "Si101 2p": -0.02, "Si97 2p": 0.01, "N71 1s": 0.0, "O215 1s": 0.02, "Si117 2p": 0.01, "O258 1s": -0.01, "O263 1s": -0.01, "N38 1s": 0.01, "O203 1s": 0.01, "O250 1s": 0.01, "Si130 2p": 0.0}}, {"charge": "−1", "net_spin_moment_mu_B": 0, "Fermi levels at which our DFT code's HSE06 has it lowest of the charges that stayed at the defect, in eV over the valence edge of amorphous Si₃N₄ where that layer comes nearest, in a gap of 4.44 eV": [2.37, 4.44], "place": "0.2 Å into the amorphous Si₃N₄ from interface 2", "broken_bonds_angstrom": {"N3–Si92": 3.19}, "atoms_with_a_hole": [{"atom": "Si92", "which": "0.0 Å from the defect's centre", "place": "0.2 Å into the amorphous Si₃N₄ from interface 2", "bonds_angstrom": {"O260": 1.701, "N37": 1.713}, "bond_angles_degrees": [104], "iao_charge": 0.8, "Si 2p shift, eV": {"HSE06": -1.38, "r²SCAN": -1.5, "PBEsol": -1.34}, "parts_of_PBEsol's_shift_eV": {"initial_state": -1.6, "final_state": 0.26}, "change_eV": {"HSE06": -1.39, "r²SCAN": -1.54, "PBEsol": -1.36}, "parts_of_PBEsol's_change_eV": {"initial_state": -1.3, "final_state": -0.06}, "size_check_eV": 0.0}, {"atom": "N38", "which": "3.8 Å from the defect's centre", "place": "3.7 Å into the amorphous Si₃N₄ from interface 2", "bonds_angstrom": {"Si158": 1.682, "Si117": 1.719, "Si152": 1.761}, "bond_angles_degrees": [109, 111, 131], "iao_charge": -1.09, "N 1s shift, eV": {"HSE06": -0.52, "r²SCAN": -0.51, "PBEsol": -0.47}, "parts_of_PBEsol's_shift_eV": {"initial_state": -0.6, "final_state": 0.13}, "change_eV": {"HSE06": -0.83, "r²SCAN": -0.81, "PBEsol": -0.78}, "parts_of_PBEsol's_change_eV": {"initial_state": -0.84, "final_state": 0.06}, "size_check_eV": -0.01}, {"atom": "N3", "which": "3.2 Å from the defect's centre", "place": "2.5 Å into the amorphous Si₃N₄ from interface 2", "bonds_angstrom": {"Si172": 1.618, "Si97": 1.647}, "bond_angles_degrees": [140], "iao_charge": -1.17, "N 1s shift, eV": {"HSE06": -2.38, "r²SCAN": -2.31, "PBEsol": -2.2}, "parts_of_PBEsol's_shift_eV": {"initial_state": -2.13, "final_state": -0.07}, "change_eV": {"HSE06": -2.55, "r²SCAN": -2.5, "PBEsol": -2.38}, "parts_of_PBEsol's_change_eV": {"initial_state": -2.14, "final_state": -0.24}, "size_check_eV": -0.02}], "near_atoms_angstrom": {"Si92": [0.0, 0.0, 0.0], "O260": [1.43, 0.7, 0.6], "N37": [-1.19, 0.49, 1.12], "O215": [-0.35, 1.86, -1.93], "Si172": [-1.82, -0.98, 1.91], "Si101": [2.66, -0.35, 0.83], "O203": [1.61, 0.21, -2.68], "O258": [0.67, -3.11, 0.21], "N3": [-0.73, -2.12, 2.26], "O263": [3.06, -0.63, -0.71], "N71": [2.09, -1.44, 2.01], "Si97": [0.77, -2.62, 1.79], "Si117": [-1.58, 1.39, 2.54], "Si187": [0.35, 1.07, -3.17], "Si130": [-1.37, 2.89, -1.17], "O250": [-0.63, 3.47, 0.14], "O198": [-2.74, 2.23, -0.58], "N38": [-0.16, 1.47, 3.51]}, "PBEsol's initial-state changes of the near atoms' lines, with no hole, eV": {"Si92 2p": -1.3, "O260 1s": -1.04, "N37 1s": -0.77, "O215 1s": -0.1, "Si172 2p": -1.29, "Si101 2p": -0.62, "O203 1s": -0.38, "O258 1s": -0.69, "N3 1s": -2.14, "O263 1s": -0.57, "N71 1s": -0.6, "Si97 2p": -1.26, "Si117 2p": -0.78, "Si187 2p": -0.27, "Si130 2p": -0.24, "O250 1s": -0.32, "O198 1s": -0.28}}], "agreement_of_the_functionals_on_the_changes": {"margin": 0.1, "all methods": {"on_each_atom's_sign": {"agree": 6, "disagree": 0, "too_close_to_tell": 2}, "on_each_pair's_order": {"agree": 27, "disagree": 0, "too_close_to_tell": 1}}, "r²SCAN against HSE06": {"on_each_atom's_sign": {"agree": 6, "disagree": 0, "too_close_to_tell": 2}, "on_each_pair's_order": {"agree": 27, "disagree": 0, "too_close_to_tell": 1}, "mean_difference": -0.03, "mean_absolute_difference_as_percent_of_the_mean_size": 4.1, "mean_absolute_difference_in_changes_between_atoms_as_percent_of_their_mean_size": 3.9}, "PBEsol against HSE06": {"on_each_atom's_sign": {"agree": 6, "disagree": 0, "too_close_to_tell": 2}, "on_each_pair's_order": {"agree": 27, "disagree": 0, "too_close_to_tell": 1}, "mean_difference": -0.015, "mean_absolute_difference_as_percent_of_the_mean_size": 6.6, "mean_absolute_difference_in_changes_between_atoms_as_percent_of_their_mean_size": 6.9}}, "median minutes for one hole on 32 CPUs, with each functional starting from the last one's orbitals": {"PBEsol": 3.3, "r²SCAN": 3.9, "HSE06": 16.1}, "run_times": ["single points of the ground state in VASP, in PBEsol, then r²SCAN, then HSE06, 4 runs (263 to 264 atoms): 1,475 to 4,440 s each on 32 vCPUs (AMD EPYC, Intel Xeon).", "single points with a core hole in VASP, in PBEsol, then r²SCAN, then HSE06, 20 runs (263 to 264 atoms): 900 to 2,511 s each on 32 vCPUs (AMD EPYC, Intel Xeon).", "single points with a core hole in VASP, in PBEsol, then r²SCAN, 2 runs (263 atoms): 358 to 2,205 s each on 32 vCPUs (AMD EPYC, Intel Xeon)."]}